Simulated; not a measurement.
{"formula": "LaVGe3", "space_group": "P6_3/mmc", "property": "magnetic moments under pressure", "method": {"name": "r²SCAN, from cells of slightly less and more volume with the shape and atoms relaxed, at 0 K", "program": "dft", "known_error": "In our tests of r²SCAN on three strongly magnetic metals, the net moment's fall with pressure was within 12% of the measured one in two of them, but three times too small in YFe₂, and in 29 crystals whose d ln m/d ln V was 1 or more, another meta-GGA found no magnetic order in half, and typically differed by a factor of two in the rest."}, "notes": ["The remaining notes are on the crystal's structure and ground state.", "r²SCAN can give a metal moments that are too large, or that the real one lacks, and can choose the wrong order."], "values": {"log_moment_slope_with_log_volume": 2.2, "hydrostatic_bulk_modulus_GPa": 88.2}, "structure": {"cell": {"a": 6.26, "c": 5.814}, "sites": [["La", "2c", "1/3", "2/3", 0.25], ["V", "2a", 0, 0, 0], ["Ge", "6h", 0.803, 0.606, 0.25]], "relaxed_in": "r²SCAN", "starting_structure": "a calculated one from the Materials Project"}, "ground_state": {"method": "r²SCAN", "program": "dft", "energy_above_hull_meV_per_atom": 0, "magnetic_order": "antiferromagnetic"}, "notes_on_the_results": {"notes": ["With 2% less and more volume (steps of 0.02 in ln V), and the shape and atoms relaxed, in the same magnetic order, the pressure changes by +1.85 and −1.68 GPa, which is a bulk modulus of 88.2 GPa. Each 1% of volume changes a by 0.27% and c by 0.46%.", "The integral of the spin density's size, which is 0.45 μB per atom, changes by −4.47% when squeezed and by +4.33% when stretched, so d ln m/d ln V is 2.20."]}, "run_times": {"this_property": ["r²SCAN relaxation in a fixed cell, 5 runs (10 atoms, 576 k-points, spin-polarised): from 14 s (1 step) to 35 s (3 steps) on 16 vCPUs (AMD EPYC), summing to 1.9 min."]}}